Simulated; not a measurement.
{"formula": "RuPd8", "space_group": "I4/mmm", "property": "electric field gradients and quadrupole couplings", "method": {"name": "r²SCAN", "program": "our DFT code", "known_error": "In our tests on 74 crystals, none a known magnet or with a U, 83 quadrupole couplings lay typically 10% from the measured ones, but small ones can be far off, and in four salts with nearly degenerate d orbitals Fe's Mössbauer splittings were mostly 1.6 to 3 times too large."}, "notes": ["The gradients are for atoms at rest. Vzz is the tensor's principal value of largest size. A coupling is the size of eQVzz/h, for the isotope's tabulated quadrupole moment Q (Stone, IAEA, INDC(NDS)-0833, 2021). A site's number counts its element's sites in the structure's order.", "The gradients are those of the magnetic state, whose order, uneven filling of the orbitals or slight distortion can give a site a gradient or an asymmetry that the structure's symmetry forbids. Where it makes a site's atoms differ, the largest is given. An NQR line leaves out the hyperfine field of that order, which would split it.", "The remaining notes are on the crystal's structure and ground state.", "r²SCAN can give a metal moments that are too large, or that the real one lacks, and can choose the wrong order."], "caution": "Some of these results are doubtful; see the notes after them.", "values": {"sites": {"Ru": {"Vzz_1e21_V_per_m2": -0.4, "asymmetry": 0.0, "isotope": "101Ru", "quadrupole_coupling_size_MHz": 4.41, "highest_NQR_line_MHz": 1.32}, "Pd1": {"Vzz_1e21_V_per_m2": -0.81, "asymmetry": 0.28, "Vzz_axis": "at right angles to c", "isotope": "105Pd", "quadrupole_coupling_size_MHz": 13.0, "highest_NQR_line_MHz": 3.83}, "Pd2": {"Vzz_1e21_V_per_m2": 0.53, "asymmetry": 0.55, "Vzz_axis": "at right angles to c (along its bonds to Pd and Ru)", "isotope": "105Pd", "quadrupole_coupling_size_MHz": 8.4, "highest_NQR_line_MHz": 2.39}}}, "structure": {"cell": {"a": 8.308, "c": 3.902}, "sites": [["Ru", "2a", 0, 0, 0], ["Pd", "8h", 0.3357, 0.3357, 0], ["Pd", "8i", 0.3314, 0, 0]], "relaxed_in": "r²SCAN", "starting_structure": "a guess, made by putting other elements into a structure that a learned potential had relaxed, and scaling its cell"}, "ground_state": {"method": "r²SCAN", "program": "our DFT code", "energy_above_hull_meV_per_atom": 36, "magnetic_order": "ferromagnetic"}, "notes_on_the_results": {"notes": ["At Pd1, a coarser mesh of k-points changes the gradient by 7%.", "At Pd2, a coarser mesh of k-points changes the gradient by 11%.", "By Löwdin's projections, Pd1's d orbitals hold 9.27 electrons, and dxy + dx²−y² − (dxz + dyz)/2 − dz² is 0.00, with z along the axis of Vzz; Pd2's d orbitals hold 9.28 electrons, and dxy + dx²−y² − (dxz + dyz)/2 − dz² is +0.01, with z along the axis of Vzz. These counts move charge from anions to cations, so they compare only between sites with like neighbours, and to about 0.03 electron. A positive imbalance makes Vzz more positive, but uneven p orbitals, which aren't counted, often outweigh it.", "The gradient at Pd1 and Pd2 is what is left of large parts that cancel. In our repeats of gradients over 0.3 × 10²¹ V/m² that passed our other checks, our DFT code's and VASP's sizes differed by over a quarter at 3 of 36 sites of Pd and 12 of 55 of Pt.", "At Ru, a coarser mesh of k-points may change the gradient by up to a quarter, or by 0.04 × 10²¹ V/m² where it is small.", "The remaining notes are on the crystal's structure and ground state.", "The ground state leaves out spin–orbit coupling, which is strong on Ru, and can change or remove the moments, and with them the order and any gap."]}, "run_times": {"this_property": ["Our DFT code, r²SCAN single point with electric field gradients, 2 runs (9 atoms, spin-polarised): 37 s (1,440 k-points) and 85 s (3,000 k-points) on 16 vCPUs.", "Our DFT code, r²SCAN single point (9 atoms, 648 k-points, spin-polarised): 1.7 min on 4 vCPUs (AMD EPYC).", "Together these used 39 vCPU-minutes."]}}